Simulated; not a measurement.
{"formula": "BaLaAgSeS2", "space_group": "Cmcm", "property": "relaxed structure and formation energy", "method": {"name": "r²SCAN+rVV10", "program": "dft", "known_error": "On compounds with a large volume per atom in our tests, it missed measured formation enthalpies by 0.06 eV per atom and volumes by 1.7% on average. Its competing phases and elements may have used any of our builds. Put on one zero, their energies agreed within 0.13 meV per atom in nine of ten, but about one magnetic run in fifty ended in another state."}, "notes": ["A learned potential took the relaxation's first steps, and DFT finished it. No distortion of lower symmetry was looked for, except any that an order of spins or orbitals brings, so the crystal may be unstable against one.", "The hull is built from a list of measured and predicted phases of these elements, in the same method. Most of those were relaxed by a learned potential and then loosely by DFT, which in a few left the potential's cell as it was.", "In our tests the cohesive energies of 22 transition metals missed by 0.4 eV per atom on average, and a compound carries its elements' errors in proportion.", "Our list of phases has no other structure of this formula, so none was compared.", "r²SCAN+rVV10 puts Cu's and Ag's filled d levels too high, so such a compound's gap is typically 0.6 to 1.1 eV too narrow, and can close."], "caution": "Some of these results are doubtful; see the notes after them.", "structure": {"cell": {"a": 4.264, "b": 13.93, "c": 11.003}, "sites": [["Ag", "4c", 0, 0.4732, 0.25], ["Ba", "4c", 0, 0.759, 0.25], ["La", "4a", 0, 0, 0], ["Se", "4c", 0, 0.0873, 0.25], ["S", "8f", 0, 0.3659, 0.0652]], "relaxed_in": "r²SCAN+rVV10", "before_relaxation": {"source": "a calculated one from the Open Quantum Materials Database", "space_group": "Cmcm", "cell": {"a": 4.286, "b": 14.171, "c": 11.119}, "sites": [["Ag", "4c", 0, 0.4753, 0.25], ["Ba", "4c", 0, 0.7612, 0.25], ["La", "4a", 0, 0, 0], ["Se", "4c", 0, 0.0888, 0.25], ["S", "8f", 0, 0.369, 0.0665]]}}, "values": {"formation_energy_eV_per_atom": -1.902, "energy_above_hull_meV_per_atom": 22, "cohesive_energy_eV_per_atom": 4.98, "band_gap_eV": 2.05, "gap_is_direct": false, "least_direct_gap_eV": 2.23, "density_g_per_cm3": 5.36, "volume_Å3_per_atom": 27.23, "magnetic_order": "none", "dimensions_of_bonding": 3, "is_polar": false, "nearest_neighbours_Å": {"Ag–S": 2.52, "Ag–Se": 2.66, "La–S": 2.92, "Ba–Se": 3.2}, "neighbours": {"Ag": "2 S at 2.52 Å, 2 Se at 2.66 Å and 4 La at 3.50 Å [AgS₂Se₂ tetrahedron]", "Ba": "2 Se at 3.20 Å, 6 S (4 at 3.30 and 2 at 3.88 Å) and 2 Ag at 3.67 Å", "La": "4 S at 2.92 Å, 2 Se at 3.01 Å and 4 Ag at 3.50 Å [LaS₄Se₂ octahedron, angles 86 to 94°]", "Se": "2 Ag at 2.66 Å (107° apart), 2 La at 3.01 Å and 2 Ba at 3.20 Å", "S": "1 Ag at 2.52 Å, 2 La at 2.92 Å and 3 Ba (2 at 3.30 and 1 at 3.88 Å)"}, "lowest_mixture_of_other_formulas": [{"formula": "BaLaAgS3", "space_group": "Pnma", "share_of_atoms": 0.667, "formation_energy_eV_per_atom": -1.953, "structure_is_from": "OQMD"}, {"formula": "BaLaAgSe3", "space_group": "Cmcm", "share_of_atoms": 0.333, "formation_energy_eV_per_atom": -1.865, "structure_is_by_analogy": true}], "energy_above_that_mixture_meV_per_atom": 22}, "notes_on_the_results": {"notes": ["In a separate calculation of its elastic constants at 0 K, a strain lowered the structure's energy, so it came out mechanically unstable. These values are for it undistorted.", "Through its 2 Se and 2 S, Ag shares edges with 3 Ba and 4 La, and corners with 2 Ag (Ag–Se–Ag 107°) and 4 Ba. Through its 2 Se and 6 S, Ba shares faces with 2 Ba, edges with 3 Ag, 4 Ba and 6 La, and corners with 4 Ag and 4 La. Through its 2 Se and 4 S, La shares edges with 4 Ag, 6 Ba and 2 La, and corners with 4 Ba and 2 La (La–Se–La 132°).", "The formation energy is relative to fcc Ag, bcc Ba, double hcp La, trigonal Se and orthorhombic S₈.", "No moments survive from a start with parallel spins.", "The band gap is indirect, from Γ to the zone-boundary point k = (0, 1, 0). The least direct gap lies at the zone-boundary point k = (0, 1, 0). Here k is in the reciprocal axes of the conventional cell."]}, "run_times": {"relaxation_and_ground_state": ["The learned potential PET-MAD, first guess at the structure, which DFT may not use (12 atoms): 15 s on 4 vCPUs (AMD EPYC).", "r²SCAN+rVV10 single point, 2 runs (12 atoms): 19 s (24 k-points, spin-polarised) and 24 s (144 k-points) on 4 vCPUs (AMD EPYC).", "r²SCAN+rVV10 relaxation (12 atoms, 24 k-points, 6 steps): 25 s on 4 vCPUs (AMD EPYC).", "r²SCAN+rVV10 single point with band energies (12 atoms, 40 k-points, bands at 52 k-points): 11 s on 16 vCPUs (AMD EPYC).", "r²SCAN+rVV10 single point with band energies (12 atoms, 40 k-points, bands at 8 k-points): 14 s on 4 vCPUs (AMD EPYC).", "Together these used 9.4 vCPU-minutes."]}}